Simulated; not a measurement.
{"material": "amorphous Al₀.₆Zr₀.₄O₁.₇ on 4H-SiC", "family": "amorphous insulators on GaN and silicon carbide", "design": {"channel": "4H-SiC", "host": "Al", "guest": "Zr", "share": 0.4, "nitrogen": 0}, "what": "one periodic stack of amorphous Al₀.₆Zr₀.₄O₁.₇ and 4H-SiC(0001), with two interfaces", "formula": "Al24Zr16C120H24O80Si120", "method": "Quenched from the melt with the learned potential PET-MAD, and partly relaxed in r²SCAN with the channel's inner planes held. The barriers use this stack's line-up, HSE06 edges for the channel, and dielectric-dependent PBE0 edges for the vibrating glass. The channel is two mirrored halves, whose backs are capped with hydrogen and face each other across a gap.", "check_against_measurements": {"summary": "Barriers for holes were compared with 18 photoemission values from three groups, mostly of simple oxides on GaN. A change of insulator within one group's values was 0.63 eV off, against 1.03 eV for predicting no change, but among the metal oxides alone it was hardly better than predicting no change. Barriers for electrons failed the same check (1.6 eV off, no better than no change), and oxynitrides, the interface's own dipole and the other properties are unchecked.", "properties": {"barrier for holes": {"bar": "missed, with an error in a change of 0.63 eV, where 0.5 was allowed and predicting no change gives 1.03", "least_change_taken_as_resolved": "0.65 eV"}}, "failed": {"barrier for electrons": "an error in a change of 1.63 eV, against a bar of 0.50 and 1.60 for predicting no change"}}, "known_limit": "Against 12 measured cases on GaN and SiC, ten of this method's conduction edges were within about 0.8 eV, as often high as low. MgO's was about 3 eV too low, and that of an oxide of Al and Ti 1.5 eV too high. So a change in the barrier for electrons between insulators was no better than predicting none.", "caveats": ["By our own rule, a cell is partly crystallised if its cations' strongest Bragg peak is over half a perfect crystal's. Glassy ones have 0.15 to 0.4 of it, and some lie between.", "The hybrid's gaps of these glasses can miss those of real films by about 2 eV either way. Silica's is 9.9 eV against a measured 8.9 (Afanas'ev and Stesmans, 2000), and MgO's barriers on GaN are 2.3 eV for holes and 0.1 for electrons, against a measured 1.2 and 2.8 (Supardan and colleagues, 2019)."], "against_photoemission": "This very pair wasn't compared. In the check's Al₂O₃ on 4H-SiC, the insulator's conduction edge over the channel's valence edge is 0.82 eV below one group's measured value, and the barrier for holes is 0.71 eV above one group's measured value. This design may miss by another amount.", "quench_ps": 13.8, "partly_crystallised": false, "strongest_bragg_peak_of_the_cations": 0.243, "barriers_ev": {"electrons": 1.904, "holes": 1.597}, "r2scan_gap_at_one_k_point_ev": 2.248, "largest_force_left_ev_angstrom": 0.029, "structure_from_learned_potential": {"lattice_angstrom": [[9.228, 5.328, 0.0], [-9.228, 5.328, 0.0], [0.0, 0.0, 45.315]], "sites_fractional": [["Si", 0.0014, 0.5035, 0.604], ["Si", 0.1704, 0.8361, 0.6057], ["Si", 0.0021, 0.0052, 0.6059], ["Si", 0.1678, 0.3324, 0.6041], ["Si", 0.3322, 0.6675, 0.6034], ["Si", 0.34, 0.171, 0.6055], ["Si", 0.502, 0.5049, 0.6038], ["Si", 0.6686, 0.8412, 0.6058], ["Si", 0.5041, 0.0073, 0.6065], ["Si", 0.6716, 0.3442, 0.606], ["Si", 0.8333, 0.673, 0.6051], ["Si", 0.8377, 0.1722, 0.6052], ["C", 0.1675, 0.6692, 0.5903], ["C", 0.3363, 0.0027, 0.5917], ["C", 0.1697, 0.1677, 0.5915], ["C", 0.3333, 0.5011, 0.5905], ["C", 0.5003, 0.8373, 0.5922], ["C", 0.5042, 0.3389, 0.5909], ["C", 0.6677, 0.6732, 0.5911], ["C", 0.8358, 0.0046, 0.5911], ["C", 0.6705, 0.1743, 0.5922], ["C", 0.8364, 0.5069, 0.5912], ["C", 0.0025, 0.838, 0.5925], ["C", 0.0029, 0.3368, 0.591], ["Si", 0.1667, 0.6671, 0.5489], ["Si", 0.334, 0.0003, 0.5497], ["Si", 0.167, 0.1664, 0.5494], ["Si", 0.3331, 0.4999, 0.5488], ["Si", 0.5001, 0.8344, 0.5496], ["Si", 0.5009, 0.334, 0.5493], ["Si", 0.667, 0.6681, 0.5493], ["Si", 0.8337, 0.0006, 0.5494], ["Si", 0.6671, 0.1681, 0.5499], ["Si", 0.8335, 0.5011, 0.5493], ["Si", 0.0004, 0.8343, 0.5498], ["Si", 0.0003, 0.3337, 0.5491], ["C", 0.1667, 0.5, 0.5354], ["C", 0.3333, 0.8333, 0.5354], ["C", 0.1667, 1.0, 0.5354], ["C", 0.3333, 0.3333, 0.5354], ["C", 0.5, 0.6667, 0.5354], ["C", 0.5, 0.1667, 0.5354], ["C", 0.6667, 0.5, 0.5354], ["C", 0.8333, 0.8333, 0.5354], ["C", 0.6667, 1.0, 0.5354], ["C", 0.8333, 0.3333, 0.5354], ["C", 0.0, 0.6667, 0.5354], ["C", 0.0, 0.1667, 0.5354], ["Si", 0.1667, 0.5, 0.4936], ["Si", 0.3333, 0.8333, 0.4936], ["Si", 0.1667, 1.0, 0.4936], ["Si", 0.3333, 0.3333, 0.4936], ["Si", 0.5, 0.6667, 0.4936], ["Si", 0.5, 0.1667, 0.4936], ["Si", 0.6667, 0.5, 0.4936], ["Si", 0.8333, 0.8333, 0.4936], ["Si", 0.6667, 1.0, 0.4936], ["Si", 0.8333, 0.3333, 0.4936], ["Si", 0.0, 0.6667, 0.4936], ["Si", 0.0, 0.1667, 0.4936], ["C", 0.1667, 0.6667, 0.4797], ["C", 0.3333, 0.0, 0.4797], ["C", 0.1667, 0.1667, 0.4797], ["C", 0.3333, 0.5, 0.4797], ["C", 0.5, 0.8333, 0.4797], ["C", 0.5, 0.3333, 0.4797], ["C", 0.6667, 0.6667, 0.4797], ["C", 0.8333, 0.0, 0.4797], ["C", 0.6667, 0.1667, 0.4797], ["C", 0.8333, 0.5, 0.4797], ["C", 0.0, 0.8333, 0.4797], ["C", 0.0, 0.3333, 0.4797], ["Si", 0.1667, 0.6667, 0.438], ["Si", 0.3333, 0.0, 0.438], ["Si", 0.1667, 0.1667, 0.438], ["Si", 0.3333, 0.5, 0.438], ["Si", 0.5, 0.8333, 0.438], ["Si", 0.5, 0.3333, 0.438], ["Si", 0.6667, 0.6667, 0.438], ["Si", 0.8333, 0.0, 0.438], ["Si", 0.6667, 0.1667, 0.438], ["Si", 0.8333, 0.5, 0.438], ["Si", 0.0, 0.8333, 0.438], ["Si", 0.0, 0.3333, 0.438], ["C", 1.0, 0.5, 0.4243], ["C", 0.1667, 0.8333, 0.4243], ["C", 0.0, 0.0, 0.4243], ["C", 0.1667, 0.3333, 0.4243], ["C", 0.3333, 0.6667, 0.4243], ["C", 0.3333, 0.1667, 0.4243], ["C", 0.5, 0.5, 0.4243], ["C", 0.6667, 0.8333, 0.4243], ["C", 0.5, 1.0, 0.4243], ["C", 0.6667, 0.3333, 0.4243], ["C", 0.8333, 0.6667, 0.4243], ["C", 0.8333, 0.1667, 0.4243], ["Si", 1.0, 0.5, 0.3825], ["Si", 0.1667, 0.8333, 0.3825], ["Si", 0.0, 0.0, 0.3825], ["Si", 0.1667, 0.3333, 0.3825], ["Si", 0.3333, 0.6667, 0.3825], ["Si", 0.3333, 0.1667, 0.3825], ["Si", 0.5, 0.5, 0.3825], ["Si", 0.6667, 0.8333, 0.3825], ["Si", 0.5, 1.0, 0.3825], ["Si", 0.6667, 0.3333, 0.3825], ["Si", 0.8333, 0.6667, 0.3825], ["Si", 0.8333, 0.1667, 0.3825], ["C", 0.1667, 0.6667, 0.3686], ["C", 0.3333, 0.0, 0.3686], ["C", 0.1667, 0.1667, 0.3686], ["C", 0.3333, 0.5, 0.3686], ["C", 0.5, 0.8333, 0.3686], ["C", 0.5, 0.3333, 0.3686], ["C", 0.6667, 0.6667, 0.3686], ["C", 0.8333, 0.0, 0.3686], ["C", 0.6667, 0.1667, 0.3686], ["C", 0.8333, 0.5, 0.3686], ["C", 0.0, 0.8333, 0.3686], ["C", 0.0, 0.3333, 0.3686], ["H", 0.1667, 0.6667, 0.345], ["H", 0.3333, 0.0, 0.345], ["H", 0.1667, 0.1667, 0.345], ["H", 0.3333, 0.5, 0.345], ["H", 0.5, 0.8333, 0.345], ["H", 0.5, 0.3333, 0.345], ["H", 0.6667, 0.6667, 0.345], ["H", 0.8333, 0.0, 0.345], ["H", 0.6667, 0.1667, 0.345], ["H", 0.8333, 0.5, 0.345], ["H", 0.0, 0.8333, 0.345], ["H", 0.0, 0.3333, 0.345], ["Si", 0.9936, 0.492, 0.998], ["Si", 0.1615, 0.8387, 0.9969], ["Si", 0.9994, 0.9962, 0.0011], ["Si", 0.1688, 0.3344, 0.9981], ["Si", 0.332, 0.6663, 0.0072], ["Si", 0.3325, 0.168, 0.0019], ["Si", 0.503, 0.5045, 0.9999], ["Si", 0.6741, 0.8327, 0.9993], ["Si", 0.4988, 0.999, 0.9964], ["Si", 0.6622, 0.3293, 0.9988], ["Si", 0.8318, 0.6636, 0.001], ["Si", 0.8349, 0.1623, 0.9997], ["C", 0.163, 0.6665, 0.0108], ["C", 0.334, 0.9986, 0.0127], ["C", 0.1653, 0.1674, 0.0139], ["C", 0.3331, 0.4997, 0.0142], ["C", 0.502, 0.8338, 0.0118], ["C", 0.5007, 0.3358, 0.014], ["C", 0.6666, 0.6663, 0.0147], ["C", 0.8343, 0.9991, 0.0148], ["C", 0.6655, 0.1631, 0.0123], ["C", 0.831, 0.4949, 0.0135], ["C", 0.9985, 0.8307, 0.0148], ["C", 0.0014, 0.3315, 0.0129], ["Si", 0.1649, 0.6667, 0.0552], ["Si", 0.3336, 0.9997, 0.0548], ["Si", 0.1658, 0.1669, 0.0555], ["Si", 0.3332, 0.4992, 0.0563], ["Si", 0.5013, 0.8346, 0.0555], ["Si", 0.501, 0.3342, 0.0555], ["Si", 0.6671, 0.6668, 0.0557], ["Si", 0.8338, 0.9999, 0.0558], ["Si", 0.6661, 0.1661, 0.0547], ["Si", 0.8325, 0.4983, 0.0552], ["Si", 0.0, 0.8332, 0.0557], ["Si", 0.9999, 0.3325, 0.055], ["C", 0.1667, 0.5, 0.0693], ["C", 0.3333, 0.8333, 0.0693], ["C", 0.1667, 1.0, 0.0693], ["C", 0.3333, 0.3333, 0.0693], ["C", 0.5, 0.6667, 0.0693], ["C", 0.5, 0.1667, 0.0693], ["C", 0.6667, 0.5, 0.0693], ["C", 0.8333, 0.8333, 0.0693], ["C", 0.6667, 1.0, 0.0693], ["C", 0.8333, 0.3333, 0.0693], ["C", 0.0, 0.6667, 0.0693], ["C", 0.0, 0.1667, 0.0693], ["Si", 0.1667, 0.5, 0.1111], ["Si", 0.3333, 0.8333, 0.1111], ["Si", 0.1667, 1.0, 0.1111], ["Si", 0.3333, 0.3333, 0.1111], ["Si", 0.5, 0.6667, 0.1111], ["Si", 0.5, 0.1667, 0.1111], ["Si", 0.6667, 0.5, 0.1111], ["Si", 0.8333, 0.8333, 0.1111], ["Si", 0.6667, 1.0, 0.1111], ["Si", 0.8333, 0.3333, 0.1111], ["Si", 0.0, 0.6667, 0.1111], ["Si", 0.0, 0.1667, 0.1111], ["C", 0.1667, 0.6667, 0.125], ["C", 0.3333, 0.0, 0.125], ["C", 0.1667, 0.1667, 0.125], ["C", 0.3333, 0.5, 0.125], ["C", 0.5, 0.8333, 0.125], ["C", 0.5, 0.3333, 0.125], ["C", 0.6667, 0.6667, 0.125], ["C", 0.8333, 0.0, 0.125], ["C", 0.6667, 0.1667, 0.125], ["C", 0.8333, 0.5, 0.125], ["C", 0.0, 0.8333, 0.125], ["C", 0.0, 0.3333, 0.125], ["Si", 0.1667, 0.6667, 0.1667], ["Si", 0.3333, 0.0, 0.1667], ["Si", 0.1667, 0.1667, 0.1667], ["Si", 0.3333, 0.5, 0.1667], ["Si", 0.5, 0.8333, 0.1667], ["Si", 0.5, 0.3333, 0.1667], ["Si", 0.6667, 0.6667, 0.1667], ["Si", 0.8333, 0.0, 0.1667], ["Si", 0.6667, 0.1667, 0.1667], ["Si", 0.8333, 0.5, 0.1667], ["Si", 0.0, 0.8333, 0.1667], ["Si", 0.0, 0.3333, 0.1667], ["C", 1.0, 0.5, 0.1805], ["C", 0.1667, 0.8333, 0.1805], ["C", 0.0, 0.0, 0.1805], ["C", 0.1667, 0.3333, 0.1805], ["C", 0.3333, 0.6667, 0.1805], ["C", 0.3333, 0.1667, 0.1805], ["C", 0.5, 0.5, 0.1805], ["C", 0.6667, 0.8333, 0.1805], ["C", 0.5, 1.0, 0.1805], ["C", 0.6667, 0.3333, 0.1805], ["C", 0.8333, 0.6667, 0.1805], ["C", 0.8333, 0.1667, 0.1805], ["Si", 1.0, 0.5, 0.2223], ["Si", 0.1667, 0.8333, 0.2223], ["Si", 0.0, 0.0, 0.2223], ["Si", 0.1667, 0.3333, 0.2223], ["Si", 0.3333, 0.6667, 0.2223], ["Si", 0.3333, 0.1667, 0.2223], ["Si", 0.5, 0.5, 0.2223], ["Si", 0.6667, 0.8333, 0.2223], ["Si", 0.5, 1.0, 0.2223], ["Si", 0.6667, 0.3333, 0.2223], ["Si", 0.8333, 0.6667, 0.2223], ["Si", 0.8333, 0.1667, 0.2223], ["C", 0.1667, 0.6667, 0.2362], ["C", 0.3333, 0.0, 0.2362], ["C", 0.1667, 0.1667, 0.2362], ["C", 0.3333, 0.5, 0.2362], ["C", 0.5, 0.8333, 0.2362], ["C", 0.5, 0.3333, 0.2362], ["C", 0.6667, 0.6667, 0.2362], ["C", 0.8333, 0.0, 0.2362], ["C", 0.6667, 0.1667, 0.2362], ["C", 0.8333, 0.5, 0.2362], ["C", 0.0, 0.8333, 0.2362], ["C", 0.0, 0.3333, 0.2362], ["H", 0.1667, 0.6667, 0.2598], ["H", 0.3333, 0.0, 0.2598], ["H", 0.1667, 0.1667, 0.2598], ["H", 0.3333, 0.5, 0.2598], ["H", 0.5, 0.8333, 0.2598], ["H", 0.5, 0.3333, 0.2598], ["H", 0.6667, 0.6667, 0.2598], ["H", 0.8333, 0.0, 0.2598], ["H", 0.6667, 0.1667, 0.2598], ["H", 0.8333, 0.5, 0.2598], ["H", 0.0, 0.8333, 0.2598], ["H", 0.0, 0.3333, 0.2598], ["O", 0.6071, 0.1566, 0.9113], ["O", 0.165, 0.4215, 0.746], ["O", 0.2076, 0.8866, 0.7974], ["Zr", 0.783, 0.6953, 0.849], ["Al", 0.4325, 0.5426, 0.826], ["Zr", 0.454, 0.1995, 0.9328], ["O", 0.0979, 0.1447, 0.7018], ["O", 0.3508, 0.5172, 0.6932], ["Al", 0.1509, 0.0183, 0.7125], ["O", 0.0087, 0.5109, 0.6407], ["O", 0.1897, 0.8917, 0.8558], ["O", 0.6553, 0.5975, 0.887], ["Al", 0.8015, 0.9628, 0.7715], ["Al", 0.345, 0.6737, 0.8838], ["O", 0.1881, 0.635, 0.792], ["O", 0.2653, 0.0226, 0.9164], ["O", 0.3122, 0.0467, 0.6973], ["Zr", 0.077, 0.9733, 0.7863], ["O", 0.6797, 0.9627, 0.7974], ["O", 0.3329, 0.178, 0.9663], ["O", 0.4235, 0.355, 0.9153], ["O", 0.5845, 0.385, 0.7827], ["O", 0.492, 0.5099, 0.64], ["O", 0.6963, 0.8463, 0.9643], ["Al", 0.2404, 0.7849, 0.7656], ["O", 0.9924, 0.0969, 0.7669], ["O", 0.0566, 0.1845, 0.8528], ["Al", 0.0802, 0.9346, 0.9339], ["Al", 0.6694, 0.0208, 0.6668], ["Al", 0.5062, 0.5119, 0.7068], ["O", 0.6841, 0.3733, 0.6423], ["O", 0.998, 0.0138, 0.6427], ["O", 0.9802, 0.8519, 0.7027], ["Zr", 0.84, 0.3189, 0.9329], ["O", 0.1945, 0.3571, 0.9625], ["O", 0.8394, 0.1506, 0.9633], ["Al", 0.3483, 0.4399, 0.94], ["Zr", 0.878, 0.3755, 0.6795], ["Al", 0.1656, 0.6658, 0.6574], ["O", 0.6249, 0.5896, 0.821], ["O", 0.4006, 0.8513, 0.9005], ["O", 0.992, 0.9892, 0.9651], ["Al", 0.4635, 0.485, 0.8855], ["Zr", 0.9848, 0.2247, 0.7314], ["Al", 0.8412, 0.9937, 0.9435], ["O", 0.7978, 0.4518, 0.911], ["O", 0.1828, 0.6179, 0.8663], ["O", 0.9396, 0.6687, 0.8345], ["O", 0.9772, 0.4694, 0.9626], ["O", 0.6848, 0.3485, 0.8498], ["O", 0.3784, 0.3931, 0.8531], ["O", 0.8475, 0.5477, 0.6907], ["O", 0.8965, 0.3673, 0.7258], ["Zr", 0.7567, 0.3873, 0.753], ["Zr", 0.5559, 0.9069, 0.7368], ["O", 0.2278, 0.1224, 0.8152], ["O", 0.9701, 0.7774, 0.9115], ["Al", 0.2148, 0.2668, 0.8328], ["O", 0.676, 0.8631, 0.6419], ["O", 0.5722, 0.226, 0.7351], ["O", 0.4344, 0.1009, 0.8661], ["O", 0.535, 0.3818, 0.6878], ["Zr", 0.7898, 0.6189, 0.9232], ["Zr", 0.8938, 0.0852, 0.8796], ["O", 0.9223, 0.2646, 0.9018], ["Al", 0.6255, 0.1923, 0.8701], ["Zr", 0.4803, 0.1728, 0.675], ["Zr", 0.5931, 0.8951, 0.8349], ["Al", 0.3303, 0.4919, 0.6552], ["O", 0.3598, 0.1755, 0.6407], ["O", 0.4676, 0.6734, 0.856], ["O", 0.4107, 0.9549, 0.7577], ["O", 0.6642, 0.6545, 0.6888], ["O", 0.3097, 0.6406, 0.6406], ["Zr", 0.4242, 0.1516, 0.7653], ["Zr", 0.1433, 0.704, 0.8323], ["O", 0.712, 0.9698, 0.9154], ["O", 0.7698, 0.0787, 0.7436], ["O", 0.8514, 0.178, 0.6414], ["O", 0.4964, 0.9949, 0.9598], ["O", 0.1429, 0.6089, 0.6932], ["Al", 0.5551, 0.9701, 0.9237], ["O", 0.8321, 0.0242, 0.6846], ["O", 0.1454, 0.8532, 0.9623], ["O", 0.4625, 0.6446, 0.7924], ["O", 0.5451, 0.9054, 0.695], ["O", 0.4909, 0.1412, 0.8072], ["O", 0.7988, 0.3399, 0.7911], ["O", 0.8602, 0.8381, 0.7897], ["O", 0.0231, 0.3137, 0.6873], ["Al", 0.3392, 0.0154, 0.8295], ["O", 0.4959, 0.516, 0.9643], ["O", 0.2569, 0.413, 0.8079], ["O", 0.8142, 0.676, 0.6415], ["O", 0.1744, 0.8173, 0.6413], ["O", 0.8197, 0.6535, 0.9659], ["Al", 0.9431, 0.6853, 0.7208], ["O", 0.5231, 0.0221, 0.6426], ["Zr", 0.6388, 0.6226, 0.7729], ["Al", 0.2755, 0.5393, 0.7778], ["Al", 0.3061, 0.9456, 0.8859], ["O", 0.0945, 0.7605, 0.7436], ["O", 0.9752, 0.0229, 0.9144], ["Al", 0.2388, 0.5595, 0.7174], ["O", 0.3385, 0.6969, 0.7439], ["O", 0.176, 0.3295, 0.6412], ["O", 0.6447, 0.3104, 0.9625], ["O", 0.6957, 0.0789, 0.8595], ["O", 0.3661, 0.5525, 0.9086], ["O", 0.7978, 0.597, 0.7471], ["O", 0.7854, 0.8827, 0.8537], ["Al", 0.014, 0.1664, 0.6669], ["Al", 0.6915, 0.5202, 0.6664], ["O", 0.6871, 0.1913, 0.6829], ["Zr", 0.825, 0.842, 0.673], ["Al", 0.6512, 0.318, 0.8127], ["O", 0.4875, 0.5054, 0.7439], ["O", 0.3952, 0.8721, 0.8325], ["O", 0.2122, 0.0665, 0.7505], ["O", 0.6724, 0.8059, 0.749]]}, "structure_after_r2scan": {"lattice_angstrom": [[9.228, 5.328, 0.0], [-9.228, 5.328, 0.0], [0.0, 0.0, 45.315]], "sites_fractional": [["Si", 0.9999, 0.5002, 0.6039], ["Si", 0.1689, 0.8323, 0.6059], ["Si", 0.0007, 0.0015, 0.6057], ["Si", 0.1662, 0.3293, 0.6039], ["Si", 0.3309, 0.6644, 0.6034], ["Si", 0.3387, 0.1677, 0.6057], ["Si", 0.5006, 0.5015, 0.6037], ["Si", 0.6673, 0.8378, 0.6056], ["Si", 0.5023, 0.0032, 0.6065], ["Si", 0.6702, 0.3402, 0.6057], ["Si", 0.8318, 0.669, 0.6051], ["Si", 0.837, 0.1692, 0.6052], ["C", 0.1665, 0.6663, 0.5902], ["C", 0.3348, 0.9996, 0.5918], ["C", 0.1686, 0.1649, 0.5915], ["C", 0.3323, 0.4986, 0.5904], ["C", 0.4991, 0.8341, 0.592], ["C", 0.5027, 0.3358, 0.591], ["C", 0.6667, 0.6701, 0.5911], ["C", 0.8347, 0.0017, 0.591], ["C", 0.6693, 0.1707, 0.5923], ["C", 0.8351, 0.5038, 0.5911], ["C", 0.0013, 0.8347, 0.5926], ["C", 0.0018, 0.3342, 0.5908], ["Si", 0.1666, 0.6667, 0.5489], ["Si", 0.3336, 0.9997, 0.5498], ["Si", 0.1669, 0.1658, 0.5495], ["Si", 0.3328, 0.4994, 0.5488], ["Si", 0.4998, 0.8337, 0.5496], ["Si", 0.5006, 0.3335, 0.5494], ["Si", 0.6668, 0.6676, 0.5493], ["Si", 0.8335, 0.0002, 0.5495], ["Si", 0.6669, 0.1675, 0.5499], ["Si", 0.8334, 0.5006, 0.5493], ["Si", 0.0003, 0.8337, 0.5499], ["Si", 0.0001, 0.3332, 0.5491], ["C", 0.1667, 0.5, 0.5354], ["C", 0.3333, 0.8333, 0.5354], ["C", 0.1667, 1.0, 0.5354], ["C", 0.3333, 0.3333, 0.5354], ["C", 0.5, 0.6667, 0.5354], ["C", 0.5, 0.1667, 0.5354], ["C", 0.6667, 0.5, 0.5354], ["C", 0.8333, 0.8333, 0.5354], ["C", 0.6667, 1.0, 0.5354], ["C", 0.8333, 0.3333, 0.5354], ["C", 0.0, 0.6667, 0.5354], ["C", 0.0, 0.1667, 0.5354], ["Si", 0.1667, 0.5, 0.4936], ["Si", 0.3333, 0.8333, 0.4936], ["Si", 0.1667, 1.0, 0.4936], ["Si", 0.3333, 0.3333, 0.4936], ["Si", 0.5, 0.6667, 0.4936], ["Si", 0.5, 0.1667, 0.4936], ["Si", 0.6667, 0.5, 0.4936], ["Si", 0.8333, 0.8333, 0.4936], ["Si", 0.6667, 1.0, 0.4936], ["Si", 0.8333, 0.3333, 0.4936], ["Si", 0.0, 0.6667, 0.4936], ["Si", 0.0, 0.1667, 0.4936], ["C", 0.1667, 0.6667, 0.4797], ["C", 0.3333, 0.0, 0.4797], ["C", 0.1667, 0.1667, 0.4797], ["C", 0.3333, 0.5, 0.4797], ["C", 0.5, 0.8333, 0.4797], ["C", 0.5, 0.3333, 0.4797], ["C", 0.6667, 0.6667, 0.4797], ["C", 0.8333, 0.0, 0.4797], ["C", 0.6667, 0.1667, 0.4797], ["C", 0.8333, 0.5, 0.4797], ["C", 0.0, 0.8333, 0.4797], ["C", 0.0, 0.3333, 0.4797], ["Si", 0.1667, 0.6667, 0.438], ["Si", 0.3333, 0.0, 0.438], ["Si", 0.1667, 0.1667, 0.438], ["Si", 0.3333, 0.5, 0.438], ["Si", 0.5, 0.8333, 0.438], ["Si", 0.5, 0.3333, 0.438], ["Si", 0.6667, 0.6667, 0.438], ["Si", 0.8333, 0.0, 0.438], ["Si", 0.6667, 0.1667, 0.438], ["Si", 0.8333, 0.5, 0.438], ["Si", 0.0, 0.8333, 0.438], ["Si", 0.0, 0.3333, 0.438], ["C", 1.0, 0.5, 0.4243], ["C", 0.1667, 0.8333, 0.4243], ["C", 0.0, 0.0, 0.4243], ["C", 0.1667, 0.3333, 0.4243], ["C", 0.3333, 0.6667, 0.4243], ["C", 0.3333, 0.1667, 0.4243], ["C", 0.5, 0.5, 0.4243], ["C", 0.6667, 0.8333, 0.4243], ["C", 0.5, 1.0, 0.4243], ["C", 0.6667, 0.3333, 0.4243], ["C", 0.8333, 0.6667, 0.4243], ["C", 0.8333, 0.1667, 0.4243], ["Si", 1.0, 0.5, 0.3825], ["Si", 0.1667, 0.8333, 0.3825], ["Si", 0.0, 0.0, 0.3825], ["Si", 0.1667, 0.3333, 0.3825], ["Si", 0.3333, 0.6667, 0.3825], ["Si", 0.3333, 0.1667, 0.3825], ["Si", 0.5, 0.5, 0.3825], ["Si", 0.6667, 0.8333, 0.3825], ["Si", 0.5, 1.0, 0.3825], ["Si", 0.6667, 0.3333, 0.3825], ["Si", 0.8333, 0.6667, 0.3825], ["Si", 0.8333, 0.1667, 0.3825], ["C", 0.1667, 0.6667, 0.3686], ["C", 0.3333, 0.0, 0.3686], ["C", 0.1667, 0.1667, 0.3686], ["C", 0.3333, 0.5, 0.3686], ["C", 0.5, 0.8333, 0.3686], ["C", 0.5, 0.3333, 0.3686], ["C", 0.6667, 0.6667, 0.3686], ["C", 0.8333, 0.0, 0.3686], ["C", 0.6667, 0.1667, 0.3686], ["C", 0.8333, 0.5, 0.3686], ["C", 0.0, 0.8333, 0.3686], ["C", 0.0, 0.3333, 0.3686], ["H", 0.1667, 0.6667, 0.345], ["H", 0.3333, 0.0, 0.345], ["H", 0.1667, 0.1667, 0.345], ["H", 0.3333, 0.5, 0.345], ["H", 0.5, 0.8333, 0.345], ["H", 0.5, 0.3333, 0.345], ["H", 0.6667, 0.6667, 0.345], ["H", 0.8333, 0.0, 0.345], ["H", 0.6667, 0.1667, 0.345], ["H", 0.8333, 0.5, 0.345], ["H", 0.0, 0.8333, 0.345], ["H", 0.0, 0.3333, 0.345], ["Si", 0.9925, 0.4917, 0.9977], ["Si", 0.1604, 0.8384, 0.9971], ["Si", 0.998, 0.9962, 0.0009], ["Si", 0.1678, 0.3342, 0.9981], ["Si", 0.331, 0.6655, 0.0067], ["Si", 0.3311, 0.1673, 0.0016], ["Si", 0.5014, 0.5039, 1.0], ["Si", 0.6719, 0.8316, 0.9996], ["Si", 0.4968, 0.9975, 0.9968], ["Si", 0.6605, 0.328, 0.9988], ["Si", 0.8295, 0.6628, 0.0001], ["Si", 0.8329, 0.1616, 0.9997], ["C", 0.1619, 0.6662, 0.0107], ["C", 0.3327, 0.9984, 0.0127], ["C", 0.1643, 0.1667, 0.0137], ["C", 0.3318, 0.4991, 0.0144], ["C", 0.5005, 0.833, 0.0122], ["C", 0.4992, 0.335, 0.0139], ["C", 0.6657, 0.6656, 0.0146], ["C", 0.8332, 0.9989, 0.0147], ["C", 0.6644, 0.1624, 0.0124], ["C", 0.8297, 0.495, 0.0131], ["C", 0.9964, 0.83, 0.0144], ["C", 0.0, 0.331, 0.0128], ["Si", 0.1649, 0.6665, 0.0552], ["Si", 0.3333, 0.9997, 0.0547], ["Si", 0.1655, 0.1667, 0.0553], ["Si", 0.333, 0.4991, 0.0562], ["Si", 0.5009, 0.8341, 0.0556], ["Si", 0.5009, 0.3342, 0.0554], ["Si", 0.667, 0.6665, 0.0556], ["Si", 0.8337, 0.9998, 0.0557], ["Si", 0.6659, 0.1659, 0.0547], ["Si", 0.8321, 0.4982, 0.0548], ["Si", 0.9994, 0.8329, 0.0554], ["Si", 0.9997, 0.3323, 0.0548], ["C", 0.1667, 0.5, 0.0693], ["C", 0.3333, 0.8333, 0.0693], ["C", 0.1667, 1.0, 0.0693], ["C", 0.3333, 0.3333, 0.0693], ["C", 0.5, 0.6667, 0.0693], ["C", 0.5, 0.1667, 0.0693], ["C", 0.6667, 0.5, 0.0693], ["C", 0.8333, 0.8333, 0.0693], ["C", 0.6667, 1.0, 0.0693], ["C", 0.8333, 0.3333, 0.0693], ["C", 0.0, 0.6667, 0.0693], ["C", 0.0, 0.1667, 0.0693], ["Si", 0.1667, 0.5, 0.1111], ["Si", 0.3333, 0.8333, 0.1111], ["Si", 0.1667, 1.0, 0.1111], ["Si", 0.3333, 0.3333, 0.1111], ["Si", 0.5, 0.6667, 0.1111], ["Si", 0.5, 0.1667, 0.1111], ["Si", 0.6667, 0.5, 0.1111], ["Si", 0.8333, 0.8333, 0.1111], ["Si", 0.6667, 1.0, 0.1111], ["Si", 0.8333, 0.3333, 0.1111], ["Si", 0.0, 0.6667, 0.1111], ["Si", 0.0, 0.1667, 0.1111], ["C", 0.1667, 0.6667, 0.125], ["C", 0.3333, 0.0, 0.125], ["C", 0.1667, 0.1667, 0.125], ["C", 0.3333, 0.5, 0.125], ["C", 0.5, 0.8333, 0.125], ["C", 0.5, 0.3333, 0.125], ["C", 0.6667, 0.6667, 0.125], ["C", 0.8333, 0.0, 0.125], ["C", 0.6667, 0.1667, 0.125], ["C", 0.8333, 0.5, 0.125], ["C", 0.0, 0.8333, 0.125], ["C", 0.0, 0.3333, 0.125], ["Si", 0.1667, 0.6667, 0.1667], ["Si", 0.3333, 0.0, 0.1667], ["Si", 0.1667, 0.1667, 0.1667], ["Si", 0.3333, 0.5, 0.1667], ["Si", 0.5, 0.8333, 0.1667], ["Si", 0.5, 0.3333, 0.1667], ["Si", 0.6667, 0.6667, 0.1667], ["Si", 0.8333, 0.0, 0.1667], ["Si", 0.6667, 0.1667, 0.1667], ["Si", 0.8333, 0.5, 0.1667], ["Si", 0.0, 0.8333, 0.1667], ["Si", 0.0, 0.3333, 0.1667], ["C", 1.0, 0.5, 0.1805], ["C", 0.1667, 0.8333, 0.1805], ["C", 0.0, 0.0, 0.1805], ["C", 0.1667, 0.3333, 0.1805], ["C", 0.3333, 0.6667, 0.1805], ["C", 0.3333, 0.1667, 0.1805], ["C", 0.5, 0.5, 0.1805], ["C", 0.6667, 0.8333, 0.1805], ["C", 0.5, 1.0, 0.1805], ["C", 0.6667, 0.3333, 0.1805], ["C", 0.8333, 0.6667, 0.1805], ["C", 0.8333, 0.1667, 0.1805], ["Si", 1.0, 0.5, 0.2223], ["Si", 0.1667, 0.8333, 0.2223], ["Si", 0.0, 0.0, 0.2223], ["Si", 0.1667, 0.3333, 0.2223], ["Si", 0.3333, 0.6667, 0.2223], ["Si", 0.3333, 0.1667, 0.2223], ["Si", 0.5, 0.5, 0.2223], ["Si", 0.6667, 0.8333, 0.2223], ["Si", 0.5, 1.0, 0.2223], ["Si", 0.6667, 0.3333, 0.2223], ["Si", 0.8333, 0.6667, 0.2223], ["Si", 0.8333, 0.1667, 0.2223], ["C", 0.1667, 0.6667, 0.2362], ["C", 0.3333, 0.0, 0.2362], ["C", 0.1667, 0.1667, 0.2362], ["C", 0.3333, 0.5, 0.2362], ["C", 0.5, 0.8333, 0.2362], ["C", 0.5, 0.3333, 0.2362], ["C", 0.6667, 0.6667, 0.2362], ["C", 0.8333, 0.0, 0.2362], ["C", 0.6667, 0.1667, 0.2362], ["C", 0.8333, 0.5, 0.2362], ["C", 0.0, 0.8333, 0.2362], ["C", 0.0, 0.3333, 0.2362], ["H", 0.1667, 0.6667, 0.2598], ["H", 0.3333, 0.0, 0.2598], ["H", 0.1667, 0.1667, 0.2598], ["H", 0.3333, 0.5, 0.2598], ["H", 0.5, 0.8333, 0.2598], ["H", 0.5, 0.3333, 0.2598], ["H", 0.6667, 0.6667, 0.2598], ["H", 0.8333, 0.0, 0.2598], ["H", 0.6667, 0.1667, 0.2598], ["H", 0.8333, 0.5, 0.2598], ["H", 0.0, 0.8333, 0.2598], ["H", 0.0, 0.3333, 0.2598], ["O", 0.5945, 0.1487, 0.9107], ["O", 0.1519, 0.4001, 0.7458], ["O", 0.1978, 0.8717, 0.7968], ["Zr", 0.7776, 0.6945, 0.8448], ["Al", 0.4187, 0.5275, 0.8258], ["Zr", 0.4527, 0.2033, 0.9326], ["O", 0.0905, 0.1301, 0.7014], ["O", 0.3445, 0.504, 0.6929], ["Al", 0.1431, 0.0046, 0.7125], ["O", 0.0056, 0.5046, 0.6404], ["O", 0.1771, 0.8771, 0.8556], ["O", 0.6571, 0.6004, 0.8848], ["Al", 0.7896, 0.9415, 0.7724], ["Al", 0.3353, 0.6679, 0.8841], ["O", 0.1772, 0.6182, 0.792], ["O", 0.2596, 0.0258, 0.9161], ["O", 0.3051, 0.0336, 0.6972], ["Zr", 0.0678, 0.9606, 0.788], ["O", 0.6606, 0.9413, 0.7963], ["O", 0.3311, 0.1784, 0.966], ["O", 0.4257, 0.3603, 0.9149], ["O", 0.5727, 0.3654, 0.7817], ["O", 0.4892, 0.5049, 0.6399], ["O", 0.6918, 0.8435, 0.9645], ["Al", 0.2288, 0.7651, 0.7652], ["O", 0.9788, 0.0718, 0.7661], ["O", 0.0451, 0.1722, 0.8538], ["Al", 0.077, 0.9328, 0.9344], ["Al", 0.6623, 0.0078, 0.667], ["Al", 0.5002, 0.4991, 0.706], ["O", 0.683, 0.366, 0.6421], ["O", 0.9945, 0.0069, 0.6425], ["O", 0.9725, 0.8382, 0.703], ["Zr", 0.8346, 0.3182, 0.9334], ["O", 0.1939, 0.3574, 0.9624], ["O", 0.8343, 0.1486, 0.9631], ["Al", 0.348, 0.4406, 0.94], ["Zr", 0.8739, 0.3629, 0.6786], ["Al", 0.1612, 0.658, 0.6575], ["O", 0.6096, 0.5708, 0.8203], ["O", 0.388, 0.845, 0.9006], ["O", 0.9894, 0.9904, 0.9648], ["Al", 0.4635, 0.4915, 0.8846], ["Zr", 0.9708, 0.2031, 0.7307], ["Al", 0.8324, 0.9895, 0.9436], ["O", 0.7827, 0.4452, 0.9116], ["O", 0.171, 0.6035, 0.8669], ["O", 0.9303, 0.6554, 0.8332], ["O", 0.9756, 0.4687, 0.9622], ["O", 0.6703, 0.3321, 0.8486], ["O", 0.3684, 0.3839, 0.854], ["O", 0.8425, 0.5344, 0.6906], ["O", 0.8843, 0.3461, 0.7252], ["Zr", 0.7455, 0.3689, 0.752], ["Zr", 0.5465, 0.8845, 0.737], ["O", 0.2147, 0.1074, 0.8167], ["O", 0.9778, 0.7735, 0.9117], ["Al", 0.2048, 0.2543, 0.8344], ["O", 0.6737, 0.8573, 0.6418], ["O", 0.5605, 0.2093, 0.7336], ["O", 0.421, 0.0861, 0.8649], ["O", 0.5326, 0.3719, 0.6872], ["Zr", 0.7901, 0.6232, 0.9217], ["Zr", 0.8787, 0.0746, 0.8797], ["O", 0.9072, 0.255, 0.9019], ["Al", 0.6111, 0.18, 0.8698], ["Zr", 0.4751, 0.1612, 0.6753], ["Zr", 0.5815, 0.884, 0.8349], ["Al", 0.3276, 0.4866, 0.6548], ["O", 0.3576, 0.1697, 0.641], ["O", 0.4558, 0.6599, 0.8561], ["O", 0.4, 0.9331, 0.7569], ["O", 0.6602, 0.6439, 0.6887], ["O", 0.3065, 0.6351, 0.6404], ["Zr", 0.4131, 0.1286, 0.7639], ["Zr", 0.1335, 0.6886, 0.8325], ["O", 0.7003, 0.9637, 0.9156], ["O", 0.7572, 0.0562, 0.7433], ["O", 0.8524, 0.1744, 0.6414], ["O", 0.4917, 0.9896, 0.9602], ["O", 0.1357, 0.592, 0.6925], ["Al", 0.5438, 0.9646, 0.9239], ["O", 0.8276, 0.0156, 0.6846], ["O", 0.1452, 0.8548, 0.9625], ["O", 0.4466, 0.6214, 0.7912], ["O", 0.5401, 0.8894, 0.6952], ["O", 0.4768, 0.1211, 0.8062], ["O", 0.7821, 0.3149, 0.7897], ["O", 0.8508, 0.8256, 0.7945], ["O", 0.0193, 0.3026, 0.6876], ["Al", 0.3273, 0.9988, 0.8294], ["O", 0.4935, 0.5158, 0.9645], ["O", 0.2419, 0.3952, 0.8085], ["O", 0.8119, 0.6689, 0.6415], ["O", 0.1711, 0.8101, 0.6414], ["O", 0.816, 0.6523, 0.9648], ["Al", 0.9328, 0.6697, 0.7208], ["O", 0.5184, 0.0127, 0.6426], ["Zr", 0.6198, 0.5953, 0.7724], ["Al", 0.2599, 0.5186, 0.7777], ["Al", 0.2907, 0.9383, 0.8863], ["O", 0.0837, 0.7362, 0.7429], ["O", 0.9591, 0.0079, 0.9139], ["Al", 0.2266, 0.5378, 0.717], ["O", 0.326, 0.6744, 0.7437], ["O", 0.1734, 0.3251, 0.6409], ["O", 0.6413, 0.3058, 0.9625], ["O", 0.6816, 0.0678, 0.8591], ["O", 0.3647, 0.5543, 0.909], ["O", 0.7867, 0.5801, 0.7469], ["O", 0.7705, 0.8762, 0.8532], ["Al", 0.0104, 0.1577, 0.6664], ["Al", 0.6901, 0.5111, 0.6662], ["O", 0.6818, 0.179, 0.6824], ["Zr", 0.8207, 0.833, 0.6729], ["Al", 0.6372, 0.2976, 0.8117], ["O", 0.4734, 0.4818, 0.7429], ["O", 0.3802, 0.8527, 0.8324], ["O", 0.201, 0.0467, 0.7506], ["O", 0.6674, 0.7849, 0.7496]]}, "definitions": "The barrier for holes is the channel's valence edge less the insulator's, and that for electrons is the insulator's conduction edge less the channel's. By our own rule, the glass's valence edge passes over one filled level for every 20 anions, which in oxides usually puts it 0.2 to 0.7 eV under the highest, and with nitrogen can put it further. Its conduction edge passes over up to as many empty levels that are spread over fewer than ten atoms.", "run_times": ["r²SCAN and HSE06 on the channel's crystal (8 atoms): 8 s on 16 vCPUs (Intel Xeon).", "melt, quench and vibrations of the glass with PET-MAD, 6 runs (108 atoms): 985 to 3,198 s each on 4 vCPUs (AMD EPYC, Intel Xeon).", "r²SCAN relaxation of the glass in the DFT code, 6 runs (108 atoms): 69 to 282 s each on 16 vCPUs (AMD EPYC, Intel Xeon).", "levels of the glass in the DFT code, once with HSE06 and twice with dielectric-dependent PBE0, 6 runs (108 atoms): 236 to 320 s each on 16 vCPUs (AMD EPYC).", "melt and quench of the insulator on the channel with PET-MAD, 10 runs (288 atoms): 1,378 to 4,915 s each on 16 vCPUs (AMD EPYC, Intel Xeon).", "r²SCAN relaxation of the stack in the DFT code, 10 runs (384 atoms): 168 to 424 s each on 16 vCPUs (AMD EPYC, Intel Xeon)."]}